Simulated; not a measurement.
{"formula": "K5AuP2", "space_group": "P6_3/mmc", "property": "point defect", "of": {"defect": "Er on Au's site"}, "method": {"name": "r²SCAN+rVV10 supercell at one k-point, searched from several starting structures in PBEsol, corrected for its size, and set against HSE06's band edges, with the 4f electrons of Er held in the core, as many as Er³⁺ has", "program": "VASP 6.6.1, with our DFT code for the band edges and the permittivity, our DFT code for the search for higher spins, and pydefect 0.10.1 for the correction", "known_error": "This sort of defect wasn't checked systematically, but donors' levels deeper than 0.1 eV were 0.4 eV from measured ones on average, and anion vacancies' 0.6 eV; any level at which the 4f shell of Er gains or loses an electron is missing, and so is any charge that needs one; formation energies were 0.5 eV off for Schottky and Frenkel pairs, nearly all in halides, and a like calculation of neutral oxygen vacancies was 0.8 eV off."}, "notes": ["Charges from +2 to −2 were calculated, in a supercell of 48 atoms whose images lie 9.7 Å apart. There, at one mean-value k-point, away from Γ, VASP relaxed 17 defect structures with PBEsol, and then, with r²SCAN+rVV10, the best at each charge that the defect held. A relaxation stops, often at its first step in the second functional, once it is predicted to gain under 4 meV more in the first or 8 meV in the second, and that gain is counted. One that runs out of steps may have up to 50 meV left. The size correction (after Kumagai and Oba) uses a static permittivity of 7.5 to 19.8 by axis.", "The 4f electrons of Er are held in the core, so any band edge, level or trapping that they would bring is left out.", "Only the nearest neighbours are listed, so longer bonds may be left out."], "caution": "The crystal's structure or ground state is in some doubt; see the notes after the results.", "values": {"host_band_gap_eV": 1.23, "stable_charges": [1, 0], "transition_levels": [{"charges": "+1/0", "above_valence_band_eV": 0.76, "below_conduction_band_eV": 0.47}], "formation_energy_with_fermi_level_at_valence_band_top_eV": {"+2": 2.69, "+1": 2.44, "0": 3.2, "-1": 4.81}, "formation_energy_with_fermi_level_in_mid_gap_eV": 3.05, "growth_for_these_energies": {"favours_the_defect": "most", "chemical_potentials_from_elements_at_0_K_eV": {"Er": -2.33, "Au": -1.03}, "in_equilibrium_with": ["elemental K", "solid K₃P from the Materials Project", "solid ErP from the Materials Project"]}, "unpaired_electrons_outside_4f_shells": {"+1": 1, "0": 0}, "capture_of_a_carrier": {"charge_before": 0, "captures": "hole", "zero_phonon_line_eV": 0.76, "relaxation_energy_eV": null, "mean_phonon_energy_meV": null, "huang_rhys_factor": null, "classical_barrier_to_nonradiative_capture_eV": null, "emission_peak_if_radiative_eV": null, "emission_width_at_300_K_eV": null}}, "structure": {"cell": {"a": 5.597, "c": 18.645}, "sites": [["K", "2c", "1/3", "2/3", 0.25], ["K", "4e", 0, 0, 0.1466], ["K", "4f", "1/3", "2/3", 0.049], ["Au", "2d", "1/3", "2/3", 0.75], ["P", "4f", "1/3", "2/3", 0.6221]], "relaxed_in": "r²SCAN+rVV10", "starting_structure": "a measured one from the Crystallography Open Database"}, "ground_state": {"method": "r²SCAN+rVV10", "program": "our DFT code", "energy_above_hull_meV_per_atom": 0, "magnetic_order": "none"}, "notes_on_the_results": {"notes": ["Aligned by the mean electrostatic potential, HSE06's valence-band top lies 0.28 eV below r²SCAN+rVV10's, and its conduction-band bottom 0.13 eV above r²SCAN+rVV10's, whose gap is 0.83 eV with the supercell's settings. These values leave out spin–orbit coupling, which hardly changes the ground state's gap. Unless it is said below, a deep level stays put while those edges move, so its depth changes by that edge's shift.", "No negative state was found to be stable in the gap (though the crossing (0/−1) lies only 0.39 eV inside the conduction band).", "At a charge of +1, with one unpaired electron and 65% of the atoms' spin on one Er, it has 2 P at 2.57 Å, where Au had 2 P at 2.38 Å, and lies 1.0 Å off the site, and 3 K atoms have moved 1.3 to 1.7 Å off their sites. At a charge of 0, it has 2 P at 2.59 Å, where Au had 2 P at 2.38 Å.", "Where a closed shell's last filled and first empty orbitals lay close in energy and were at least partly localised, our DFT code relaxed it in r²SCAN+rVV10 both without spin and as a triplet. For the charge of +2, where they lay 0.10 eV apart, the triplet puts a hole into the valence band, and so isn't counted as a state of the defect; its total energy is 0.03 eV higher than the closed shell's. With the true, wider gap the defect might hold such a triplet, so the spin at +2 is unsure in r²SCAN+rVV10. No state with opposed spins and no net moment was sought.", "At a charge of 0 the defect can capture a hole from the valence-band top, which frees 0.76 eV. The energy that the atoms then give to phonons is uncertain, since before they move the captured carrier may lie partly in a band, so it isn't given, and nor is what follows from it. Any error in HSE06's gap passes into these energies. Transitions within Er's own d or f shells weren't calculated.", "The remaining notes are on the crystal's structure and ground state.", "At its size, the gap in r²SCAN+rVV10 is typically 20 to 40% too narrow, by our tests, and can be under half the real one."]}, "run_times": {"this_property": ["Our DFT code, r²SCAN single point, 2 runs (16 atoms): 14 s (32 k-points) and 22 s (98 k-points) on 4 vCPUs (AMD EPYC).", "Our DFT code, r²SCAN single point with band energies (16 atoms, 72 k-points, bands at 47 k-points): 10 s on 16 vCPUs (AMD EPYC).", "Our DFT code, r²SCAN single point with band energies (16 atoms, 72 k-points, bands at 8 k-points): 22 s on 4 vCPUs (AMD EPYC).", "Our DFT code, HSE06 single point with band energies (16 atoms, 50 k-points, bands at 1 k-point): 73 s on 32 vCPUs (AMD EPYC).", "Our DFT code, r²SCAN single point with band energies (16 atoms, 54 k-points, bands at 4 k-points): 12 s on 4 vCPUs (AMD EPYC).", "Our DFT code, r²SCAN DFPT Γ-point phonons, permittivity and Born charges with their ground state (16 atoms, 72 k-points, further k-points of its own for the field's response): 91 s on 16 vCPUs (AMD EPYC).", "Our DFT code, r²SCAN DFPT Γ-point phonons with their ground state (16 atoms, 243 k-points): 1.7 min on 16 vCPUs (AMD EPYC).", "pydefect, finite-size charge corrections, 18 runs: 2 to 3 s each on 4 vCPUs (AMD EPYC), summing to 47 s.", "Our DFT code, r²SCAN+rVV10 relaxation of a supercell's atoms, to compare its spins, 2 runs (48 atoms, 1 k-point): 38 s (2 steps) and 8.2 min (spin-polarised, 4 steps) on 4 vCPUs (Intel Xeon).", "Its runs, timed or not, include those on the perfect crystal, and any on an element, but not those behind its hull of competing phases."]}}